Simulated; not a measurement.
{"formula": "Tl3Ho3US8", "space_group": "R-3m", "property": "effective masses", "method": {"name": "r²SCAN+rVV10 without spin–orbit coupling or phonons, as the bare bands' conductivity masses, averaged over each edge's carriers at 300 K", "program": "Our DFT code and BoltzTraP2 26.3.1"}, "notes": ["A carrier's mass is the harmonic mean over directions.", "The distance to the next band is the least at one k-point, among the states within 0.1 eV of the edge.", "The masses are averaged over magnetic domains.", "Real 4f levels, which are left out, can lie within the gap, and then take the place of a band edge.", "The moments are held in their order, which a real crystal may have lost at 300 K. Another order, even of nearly the same energy, can halve or double a heavy mass.", "Values are capped at 50 mₑ. A heavier mass is only rough, and the interpolation's noise can make it far too light.", "In reality an actinide's 5f bands are much changed by spin–orbit coupling and by correlation, which are left out, so the figures for any edge that is made of them are only a rough guide.", "The remaining notes are on the crystal's structure and ground state.", "Ho is calculated as trivalent, with its 4f electrons held in the core, so their moment and levels are left out. Its PAW file is pslibrary's, regenerated with an added f projector that was set by agreement with VASP.", "A partly filled 5f shell has several states in r²SCAN, and a calculation can end in one that is up to 0.1 eV per atom above the lowest, with another gap and another ranking of the magnetic orders.", "The ground state's moments on uranium are the spins alone, without the orbital moments that spin–orbit coupling brings. The real moments on uranium, and their order, may be quite different, or they may vanish.", "r²SCAN puts the filled 5f levels of uranium too high and the empty ones too low, so the real gap may be much wider than r²SCAN's. The ground state leaves out spin–orbit coupling, which may narrow or close its gap.", "r²SCAN+rVV10 can choose the wrong magnetic order, or give one to a crystal that really has none."], "caution": "Some of these results are doubtful; see the notes after them.", "structure": {"cell": {"a": 7.942, "c": 22.397}, "sites": [["Tl", "9d", 0.5, 0, 0.5], ["Ho", "9e", 0.5, 0, 0], ["U", "3a", 0, 0, 0], ["S", "6c", 0, 0, 0.2675], ["S", "18h", 0.1661, 0.8339, 0.0656]], "relaxed_in": "r²SCAN+rVV10", "starting_structure": "a calculated one from the Alexandria database"}, "values": {"electron_mass_mₑ": 10, "electron_masses_by_direction_mₑ": {"in the ab plane": 7.2, "along c": "over 50"}, "electron_density_of_states_mass_mₑ": 8.7, "effective_density_of_conduction_states_at_300_K_per_cm3": 6.4e+20, "distance_to_the_next_conduction_band_of_its_spin_eV": 0.19, "hole_mass_mₑ": 9.8, "hole_masses_by_direction_mₑ": {"in the ab plane": 9.7, "along c": 9.9}, "hole_density_of_states_mass_mₑ": 5.2, "effective_density_of_valence_states_at_300_K_per_cm3": 3e+20, "distance_to_the_next_valence_band_of_its_spin_eV": 0.03}, "ground_state": {"method": "r²SCAN+rVV10", "program": "our DFT code", "energy_above_hull_meV_per_atom": 25, "magnetic_order_without_4f_moments": "antiferromagnetic"}, "notes_on_the_results": {"notes": ["Electrons: 7.19 mₑ in the ab plane and 54 along c, with a harmonic mean of 10.1. Their density-of-states mass, with all bands and valleys, is 8.67 mₑ. At the edge's own wavevector, the next band of its spin lies 0.33 eV higher. Among the states within 0.1 eV of the edge, that vertical distance falls to about 0.19 eV.", "The gap of these bands, 0.86 eV, is well under HSE06's, 2.17, so their edges may be other states than the real ones, or have other shapes.", "The magnetic cell is twice as large as the crystal's primitive cell. That folds the bands, so the next band can be the same one, brought from another wavevector.", "The remaining notes are on the crystal's structure and ground state.", "A distortion to a lower symmetry strains the crystal by up to 0.3%, which is averaged out in the structure that is given.", "A further run in VASP shows that spin–orbit coupling may open, close or invert a gap in the ground state."], "on_the_method": {"known_error": "We have no test on magnets or on bands as narrow as its electrons' and holes', whose masses depend strongly on the functional, and whose real carriers often hop as small polarons."}}, "run_times": {"this_property": ["Our DFT code, r²SCAN+rVV10 single point with band energies, 5 runs (30 atoms, 60 k-points, spin-polarised): from 1.9 min (bands at 1 k-point) to 17 min (bands at 320 k-points) on 16 vCPUs (Intel Xeon), summing to 33 min.", "BoltzTraP2, band interpolation and Boltzmann transport (30 atoms, 12 bands, 269 irreducible k-points): 5 s on 4 vCPUs (AMD EPYC).", "Together these used 8.8 vCPU-hours."]}}